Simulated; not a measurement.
{"formula": "Zn2(AsO4)(OH)", "space_group": "Pnnm", "property": "lattice thermal conductivity", "of": {"temperature_K": 600}, "method": {"name": "the phonons' Boltzmann equation with three-phonon, four-phonon and isotope scattering, and wave-like tunnelling between branches, on forces from r²SCAN", "program": "The DFT code, phono3py 4.13 and FourPhonon 1.3, with our own scripts for the force constants", "known_error": "In our tests near 300 K, some in PBEsol, crystals that were too anharmonic for this method or had imaginary modes came out at 0.3 to 4 times the measured value."}, "notes": ["An element's sites are numbered in the order in which the structure lists them.", "Wavevectors q are in the reciprocal axes of the conventional cell.", "The remaining notes are on the crystal's structure and ground state.", "The gap in r²SCAN is typically 20 to 30% too narrow, by our tests."], "caution": "Some of these results are doubtful; see the notes after them.", "structure": {"cell": {"a": 8.304, "b": 8.513, "c": 6.056}, "sites": [["Zn", "4e", 0, 0, 0.248], ["Zn", "4g", 0.1356, 0.3654, 0], ["H", "4g", 0.2147, 0.0853, 0], ["As", "4g", 0.2494, 0.7453, 0], ["O", "4g", 0.1047, 0.6059, 0], ["O", "4g", 0.1072, 0.1288, 0], ["O", "4g", 0.4268, 0.6462, 0], ["O", "8h", 0.229, 0.8636, 0.2236]], "relaxed_in": "r²SCAN", "starting_structure": "a measured one from the Crystallography Open Database"}, "values": {"conductivity_W_per_m_K": null}, "ground_state": {"method": "r²SCAN", "program": "dft", "energy_above_hull_meV_per_atom": 0, "magnetic_order": "none"}, "notes_on_the_results": {"notes": ["The conductivity isn't settled, since at 600 K the calculated widths of its phonons are on average 21.5% of their frequencies, counting none as over 100%, and we trust this perturbation theory only up to 8%. Without four-phonon scattering, whose calculated rates are unsure once they are so high, the mean width would be 9.0%. The fitted force constants give no imaginary phonon.", "The solution itself came to 1.19 W/(m K), as a mean over directions. That and the figures below may be far off, and count as no values. In our tests, crystals that were too anharmonic mostly came out at 0.4 to 0.9 times their measured conductivities, but CuI at 4 times. The force constants were fitted to the forces in 40 randomly displaced supercells, with Born charges found by perturbation theory with r²SCAN.", "By direction, the solution came to 1.34 W/(m K) along a, 1.27 along b and 0.95 along c.", "The heat capacity is 3.04 MJ/(m³ K). In displacements as large as classical thermal motion's, the cubic forces are 24% of the harmonic ones. The strongest bonds set that figure, which says little of a loosely held atom. Over all the modes, most of which carry little heat, the phonons' widths are on average 21.5% of their frequencies, and would be 9.0% without four-phonon scattering. Four-phonon collisions make 34% of the scattering of those that carry the heat.", "Half of the heat is carried by phonons below 49 cm⁻¹, and nine tenths below 234, in a spectrum that reaches 3741 and whose widest gap runs from 919 to 3739. Half is carried by free paths of over 3.5 nm, in modes that hold 0.61% of the heat capacity. Half is carried by phonons that are faster than 2.3 km/s, and half by those that live longer than 1.2 ps. These medians follow whichever modes still carry the heat, so more scattering can raise them.", "By frequency, in steps of 50 cm⁻¹ from zero, the shares of the heat are 52, 19, 10, 6, 3, 1, 3 and 2%, with 4% above 400. By branch, counted from the lowest at each wavevector, the first 6 carry 30, 19, 6, 1, 1 and 4%, and the other 102 together 39%.", "These are the 8 modes with the largest shares of the heat on this mesh of 125 wavevectors, each with its number of equivalent wavevectors, its frequency, speed and lifetime, and their joint share: branch 1 at q = (1/5, 0, 0), ×2, 20 cm⁻¹, 2.4 km/s, 18 ps, 7.2%; branch 1 at q = (1/5, 1/5, 0), ×4, 29 cm⁻¹, 2.5 km/s, 8.6 ps, 7.2%; branch 2 at q = (1/5, 1/5, 0), ×4, 29 cm⁻¹, 2.5 km/s, 4.2 ps, 3.4%; branch 3 at q = (0, 1/5, 0), ×2, 46 cm⁻¹, 5.2 km/s, 1.5 ps, 2.9%; branch 3 at q = (1/5, 0, 0), ×2, 37 cm⁻¹, 4.5 km/s, 1.9 ps, 2.8%; branch 1 at q = (1/5, 0, 1/5), ×4, 34 cm⁻¹, 2.3 km/s, 3.3 ps, 2.8%; branch 2 at q = (1/5, 0, 0), ×2, 28 cm⁻¹, 3.4 km/s, 3.2 ps, 2.7%; branch 1 at q = (0, 0, 1/5), ×2, 27 cm⁻¹, 2.3 km/s, 4.0 ps, 2.4%. The modes nearest Γ also stand for the longer waves that the mesh misses, so their shares, and those of the lowest frequencies, depend on the mesh. The four-phonon rates are sampled at random, so the lifetime and share of a mode that is scattered mostly that way can be far off.", "It would be 25% higher without four-phonon scattering, the same with one isotope of each element, and the same by relaxation times, which treat every collision as resisting the flow. Tunnelling between modes gives 71% of it, or 0.85 W/(m K), which is left out of the shares of the heat above. Our own correction for the longest sound waves, which phono3py's mesh samples poorly, gives 4% of the conductivity. In grains of 100 nm, whose walls scatter every phonon, it is 1.16 W/(m K), or 97% as much. That includes 0.85 W/(m K) of tunnelling, which was calculated again with the walls' scattering added to the modes' widths. Of the heat in those grains, tunnelling aside, half is carried below 53 cm⁻¹ and nine tenths below 255, and the lowest three branches carry 53%. With tunnelling, the conductivity within such a grain is 1.30 W/(m K) along a, 1.25 along b and 0.94 along c. Tunnelling isn't calculated again for the mean values without four-phonon scattering and with one isotope of each element, but is held at 0.85 W/(m K).", "By the fitted force constants, the lowest optical mode at Γ is 39 cm⁻¹, with 57% of its kinetic energy on O (36% on O1 and 20% on O4), 26% on Zn (25% on Zn1) and 16% on As; and the lowest mode of the waves that double the cell, at q = (1/2, 0, 0), is 39 cm⁻¹, with 52% of its kinetic energy on O (35% on O1 and 16% on O4), 24% on As and 24% on Zn (14% on Zn2). Under 40 cm⁻¹ the fit can be off by tens of cm⁻¹, and can hide a weak instability. A mode can be low because its atoms are heavy, so these shares needn't show which atom is held most loosely.", "At 600 K its phonons are strongly damped. Heat then also shifts their frequencies, which is left out, and can change the value by a third or more. The widths and the four-phonon share may be too high, and the conductivity too low, since the crystal has stiff bonds, with phonons up to 3741 cm⁻¹, and where such bonds swing, as in a molecular ion, this method can overstate four-phonon scattering. Hydrogen's zero-point motion is large, and its effect on the force constants is left out. In our test, r²SCAN gave LiH 1.5 times its measured conductivity, and NaH 3 times a pressed pellet's.", "A separate calculation of its harmonic spectrum, by frozen waves, found no imaginary mode at its own wavevectors."]}, "run_times": {"this_property": ["Drawing of randomly displaced supercells: 3 s on 4 vCPUs (AMD EPYC).", "r²SCAN single point, 44 runs: from 8 s (108 atoms, 4 k-points) to 62 s (180 atoms, 4 k-points) on 16 vCPUs, summing to 13 min.", "r²SCAN DFPT permittivity and Born charges with their ground state (36 atoms, 54 k-points, further k-points of its own for the field's response): 43 s on 16 vCPUs (AMD EPYC).", "phono3py and FourPhonon, phonon Boltzmann transport with three-phonon scattering and randomly sampled four-phonon processes, after a fit of force constants to given forces (36 atoms, 125 three-phonon q-points): 7.2 min on 16 vCPUs (Intel Xeon).", "Together these used 5.5 vCPU-hours."]}}